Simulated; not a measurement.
{"formula": "CdSnO3", "space_group": "Pnma", "property": "spin–orbit splittings at the band edges", "method": {"name": "r²SCAN with spin–orbit coupling", "program": "dft", "known_error": "In our tests on 11 semiconductors with no atom heavier than tellurium, r²SCAN's split-off energies were typically 5% under the measured ones (in Carrier and Wei, arXiv:cond-mat/0403409), while its gaps are usually too narrow, and its spin splittings have had only one test against measurement (Sakano et al., arXiv:1205.3005)."}, "notes": ["The bands, and so the gap, were made self-consistent with spin–orbit coupling, with no atom moved.", "The crystal has an inversion, which with time reversal keeps every level twofold, so no band's spins are split.", "The remaining notes are on the crystal's structure and ground state.", "A real form can lie above another if it is made at high pressure or temperature. DFT can also misrank two forms, as r²SCAN puts rutile above anatase, and hcp Co above bcc.", "The gap of an oxide of Zn, Cd, In or tetravalent Sn in r²SCAN is often half the real one."], "values": {"r²SCAN_gap_without_the_coupling_eV": 1.62, "r²SCAN_gap_with_the_coupling_eV": 1.62, "valence_top_at": "Γ", "conduction_bottom_at": "Γ", "valence_spin_splitting_meV": 0, "valence_spin_splitting_coefficient_α_eV_Å": 0, "conduction_spin_splitting_meV": 0, "conduction_spin_splitting_coefficient_α_eV_Å": 0}, "measured": ["Measured: band gap 3.0 eV (powder).", "Measured: optical gap 3.0 eV (at an unstated temperature)."], "structure": {"cell": {"a": 5.6, "b": 7.904, "c": 5.476}, "sites": [["Cd", "4c", 0.0462, 0.25, 0.4883], ["Sn", "4a", 0, 0, 0], ["O", "4c", 0.4497, 0.25, 0.6124], ["O", "8d", 0.1976, 0.5602, 0.6942]], "relaxed_in": "r²SCAN", "starting_structure": "a calculated one from the Materials Project"}, "ground_state": {"method": "r²SCAN", "program": "dft", "energy_above_hull_meV_per_atom": 9, "magnetic_order": "none"}, "notes_on_the_results": {"notes": ["Without the coupling, neither edge is a threefold level that lies clear of the other bands, so no split-off energy is given.", "The remaining notes are on the crystal's structure and ground state.", "Another structure of this formula, one from the Materials Project in space group R-3, lies 8 meV per atom below the crystal."]}, "run_times": {"this_property": ["r²SCAN+SOC single point with band energies (20 atoms, 36 k-points, with a search for the band edges over many further k-points): 18 s on 16 vCPUs (AMD EPYC)."]}}